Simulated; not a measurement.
{"formula": "MnAl2I8", "space_group": "C2/m", "property": "relaxed structure and formation energy", "method": {"name": "r²SCAN+U+rVV10 (U = 1.7 eV on Mn)", "program": "our DFT code", "known_error": "On oxides and halides with a U in our tests, it missed measured formation enthalpies by 0.03 eV per atom and volumes by 2% on average. Its competing phases and elements may have used any of our builds. Put on one zero, their energies agreed within 0.13 meV per atom in nine of ten, but about one magnetic run in fifty ended in another state."}, "notes": ["A learned potential took the relaxation's first steps, and DFT finished it. No distortion of lower symmetry was looked for, except any that an order of spins or orbitals brings, so the crystal may be unstable against one.", "The values with spin–orbit coupling rest on a further run, with no atom moved and the spins started along c. All the others leave it out. In our tests on six compounds, our DFT code and VASP differed by 0.01 eV per atom on average in the coupling's effect on the formation energy.", "The hull is built from a list of measured and predicted phases of these elements, in the same method. Most of those were relaxed by a learned potential and then loosely by DFT, which in a few left the potential's cell as it was.", "The energies of the metals with a U, and of O₂, F₂ and Cl₂, each have a shift that is fitted to measured formation enthalpies.", "A label such as I1 counts that element's sites, in the structure's order.", "The formation energy is relative to Mn's fitted energy, fcc Al and solid I₂.", "Its gap is called direct or indirect in the zone of the magnetic cell, which is twice as large as the crystal's primitive cell and folds its bands.", "In our tests on five chlorides and bromides, the gap in r²SCAN with a U was up to 1.5 eV too narrow.", "With spin–orbit coupling a gap in r²SCAN+U+rVV10 is usually too narrow, so it needn't be nearer the real one than the gap without.", "r²SCAN+U+rVV10 can choose the wrong magnetic order, or give one to a crystal that really has none."], "caution": "Some of these results are doubtful; see the notes after them.", "structure": {"cell": {"a": 14.511, "b": 8.704, "c": 6.842, "beta": 91.95}, "sites": [["Mn", "2a", 0, 0, 0], ["Al", "4i", 0.1741, 0, 0.6213], ["I", "4i", 0.1736, 0, 0.2477], ["I", "4i", 0.3393, 0, 0.7378], ["I", "8j", 0.084, 0.2301, 0.757]], "relaxed_in": "r²SCAN+U+rVV10 (U = 1.7 eV on Mn)", "before_relaxation": {"source": "a calculated one from the Open Quantum Materials Database", "space_group": "C2/m", "cell": {"a": 13.378, "b": 11.437, "c": 6.928, "beta": 94.41}, "sites": [["Mn", "2a", 0, 0, 0], ["Al", "4i", 0.1943, 0, 0.647], ["I", "4i", 0.1882, 0, 0.2745], ["I", "4i", 0.3755, 0, 0.771], ["I", "8j", 0.0953, 0.1751, 0.7774]]}}, "values": {"formation_energy_eV_per_atom": -0.77, "energy_above_hull_meV_per_atom": 0, "band_gap_eV": 3.09, "gap_is_direct": false, "least_direct_gap_eV": 3.15, "density_g_per_cm3": 4.32, "volume_Å3_per_atom": 39.26, "magnetic_order": "antiferromagnetic", "kind_of_order_is_decided_in_this_method": true, "net_moment_μB_per_formula_unit": 0.0, "formation_energy_with_spin_orbit_eV_per_atom": -0.752, "band_gap_with_spin_orbit_eV": 2.9, "dimensions_of_bonding": 1, "is_polar": false, "nearest_neighbours_Å": {"Al–I": 2.5, "Mn–I": 2.9}, "neighbours": {"Mn": "6 I (4 at 2.90 and 2 at 2.99 Å) [MnI₆ octahedron]", "Al": "4 I (1 at 2.50, 1 at 2.56 and 2 at 2.58 Å) [AlI₄ tetrahedron, angles 102 to 112°]", "I1": "1 Al at 2.56 Å and 1 Mn at 2.99 Å (Al–I–Mn 123°)", "I2": "1 Al at 2.50 Å", "I3": "1 Al at 2.58 Å and 1 Mn at 2.90 Å (Al–I–Mn 84°)"}, "shortest_distances_of_other_pairs_Å": {"Mn–Al": 3.68}, "lowest_mixture_of_other_formulas": [{"formula": "AlI3", "space_group": "P2_1/c", "share_of_atoms": 0.727, "formation_energy_eV_per_atom": -0.735, "structure_is_from": "the Materials Project"}, {"formula": "MnI2", "space_group": "P-3m1", "share_of_atoms": 0.273, "formation_energy_eV_per_atom": -0.848, "structure_is_from": "the Materials Project"}], "energy_above_that_mixture_meV_per_atom": -4}, "notes_on_the_results": {"notes": ["The lowest orders that were compared lie within 1 meV per magnetic atom of each other, so in this method the crystal would order only below about 10 K, if at all, unless other pairs of spins couple more strongly.", "The crystal's relaxation moved far from the starting structure.", "Through its 6 I, Mn shares edges with 2 Al, and corners with 2 Al. Through its 4 I, Al shares an edge with 1 Mn, and a corner with 1 Mn.", "The strongest bonds, judged by their lengths, form chains, and the shortest contact between those is I–I at 4.23 Å.", "Occupations of the d shells' natural orbitals, out of 1 for each spin, with U = 1.7 eV on Mn: Mn, majority 1.00 × 5 and minority 0.12, 0.10, 0.02 × 2, 0.01.", "Its band edges weren't searched for again with spin–orbit coupling, so its gap with that may be too wide."]}, "run_times": {"relaxation_and_ground_state": ["The learned potential PET-OMat, first guess at the structure, which DFT may not use (11 atoms): 7 s on 4 vCPUs (Intel Xeon).", "Our DFT code, r²SCAN+U+rVV10 single point, 6 runs (11 atoms, spin-polarised): from 13 s (24 k-points) to 23 s (32 k-points, light settings) on 4 vCPUs, summing to 2.0 min.", "Our DFT code, r²SCAN+U+rVV10 single point, 10 runs (spin-polarised, light settings): from 6 s (22 atoms, 15 k-points) to 22 s (22 atoms, 3×3×3 k-mesh) on 16 vCPUs, summing to 2.0 min.", "Our DFT code, r²SCAN+U+rVV10 relaxation, 4 runs (spin-polarised): from 7 s (11 atoms, 24 k-points, 2 steps) to 53 s (11 atoms, 24 k-points, 11 steps) on 16 vCPUs, summing to 91 s.", "Our DFT code, r²SCAN+U+rVV10 single point with band energies, 3 runs (22 atoms, spin-polarised): from 14 s (12 k-points, bands at 10 k-points) to 56 s (45 k-points, bands at 43 k-points) on 16 vCPUs (AMD EPYC), summing to 1.7 min.", "Our DFT code, r²SCAN+U+rVV10+SOC single point with band energies (22 atoms, 12 k-points, bands at 10 k-points): 48 s on 16 vCPUs (AMD EPYC).", "Together these used 1.7 vCPU-hours."]}}